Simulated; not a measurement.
{"formula": "Hf2VCo3", "space_group": "R-3m", "property": "Bader charges", "method": {"name": "r²SCAN, with Bader's analysis of the density", "program": "our DFT code", "known_error": "In our tests on over 100 crystals, our DFT code's and VASP's mean charges of an element differed by 0.01 e in the median, and by about 0.3 e at most, in perchlorates, where our DFT code's match a calculation with all the electrons."}, "notes": ["A Bader charge is not an oxidation state: in a salt it's usually smaller, and in an alloy it also counts how the atoms share the space.", "Our own script averages the atoms' charges, and gives any maximum of the density on a bond between two like atoms of a non-metal or metalloid to those atoms.", "Electrons between the atoms, as in an electride, count as an atom's unless the density has a maximum there.", "The values leave out spin–orbit coupling.", "The remaining notes are on the crystal's structure and ground state.", "r²SCAN puts the magnetic metals Cr, Fe and Co too low in energy beside many of their compounds, so one that has been made can seem unstable, most of all where that element is among its competing phases."], "values": {"mean_charges_e": {"Hf": 1.39, "V": 0.55, "Co": -1.11}, "mean_basin_volumes_Å3": {"Hf": 13.6, "V": 11.1, "Co": 14.8}}, "structure": {"cell": {"a": 5.03, "c": 11.347}, "sites": [["Hf", "6c", 0, 0, 0.3721], ["V", "3a", 0, 0, 0], ["Co", "9d", 0.5, 0, 0.5]], "relaxed_in": "r²SCAN", "starting_structure": "a calculated one, made by putting other elements into a structure from the Materials Project or the Crystallography Open Database and relaxing it with the learned potential PET-OMat"}, "ground_state": {"method": "r²SCAN", "program": "our DFT code", "energy_above_hull_meV_per_atom": 65, "magnetic_order": "none"}, "run_times": {"this_property": ["Our DFT code, r²SCAN single point with Bader charges (6 atoms, 11×11×11 k-mesh): 32 s on 4 vCPUs (AMD EPYC)."]}}